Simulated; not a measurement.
{"formula": "Sr2NpMoO6", "space_group": "P2_1/c", "property": "magnetic ground state among collinear orders", "method": {"name": "r²SCAN+U (U = 2.7 eV on Mo)", "program": "dft", "known_error": "On oxides and halides with a U in our tests, it told rightly whether a magnet has a net moment or is an antiferromagnet in 158 of 184, missed measured ordered moments by 0.3 μB on average, and gave an order to 10 of 11 that really have none."}, "notes": ["The moments are spins alone, and a site's is that within a sphere whose radius is about 0.4 of its atom's shortest bond. That holds only a third to three quarters of a 4d or 5d ion's spin.", "The values with spin–orbit coupling rest on a further run, with no atom moved and the spins started along c. All the others leave it out. A small change in an actinide's spin doesn't show that the coupling matters little.", "A partly filled 5f shell has several states in r²SCAN, and a calculation can end in one that is up to 0.1 eV per atom above the lowest, with another gap and another ranking of the magnetic orders.", "The moments on neptunium are the spins alone, without the orbital moment, which opposes the spin and is usually as large or larger. The real moments on neptunium, and their order, may be quite different, or they may vanish.", "r²SCAN puts the filled 5f levels of neptunium too high and the empty ones too low, so the real gap may be much wider than r²SCAN's, as it was by 1.5 to 2 eV in our tests of three dioxides.", "With spin–orbit coupling a gap in r²SCAN+U is usually too narrow, so it needn't be nearer the real one than the gap without."], "caution": "Some of these results are doubtful; see the notes after them.", "values": {"magnetic_order": "ferromagnetic", "kind_of_order_is_decided_in_this_method": true, "net_moment_μB_per_formula_unit": 5.0, "magnetisation_T": 0.41, "site_moments_μB": {"Np": 1.97, "Mo": 1.67}, "with_spin_orbit": {"sizes_of_spin_moments_μB": {"Np": 1.83, "Mo": 1.67}, "net_spin_moment_μB_per_formula_unit": 4.88}, "without_it_on_the_same_k_points": {"sizes_of_spin_moments_μB": {"Np": 1.97, "Mo": 1.67}, "net_spin_moment_μB_per_formula_unit": 5.0}, "list_of_orders": [{"order": "parallel spins", "energy_meV_per_magnetic_atom": 0}, {"order": "spins opposed in half of the Mo–Np pairs at 4.14 Å, none at 4.15 Å and none of the Np–Np pairs at 5.83 Å", "energy_meV_per_magnetic_atom": 6.5}, {"order": "spins opposed in none of the Mo–Np pairs at 4.14 Å, 1/4 at 4.15 Å and half of the Np–Np pairs at 5.83 Å", "energy_meV_per_magnetic_atom": 7.5}, {"order": "Mo opposed to Np (spins opposed in all of the Mo–Np pairs at 4.14 Å, all at 4.15 Å and none of the Np–Np pairs at 5.83 Å)", "energy_meV_per_magnetic_atom": 57}]}, "structure": {"cell": {"a": 5.825, "b": 5.921, "c": 10.103, "beta": 125.02}, "sites": [["Sr", "4e", 0.2597, 0.0395, 0.7504], ["Np", "2a", 0, 0, 0], ["Mo", "2d", 0.5, 0, 0.5], ["O", "4e", 0.1675, 0.0266, 0.2515], ["O", "4e", 0.2535, 0.7077, 0.0443], ["O", "4e", 0.3375, 0.211, 0.0442]], "relaxed_in": "r²SCAN+U (U = 2.7 eV on Mo)", "starting_structure": "a calculated one from the Alexandria database"}, "ground_state": {"method": "r²SCAN+U", "program": "dft", "energy_above_hull_meV_per_atom": 0}, "notes_on_the_results": {"notes": ["By their coarse meshes of k-points, the list's energies can be several meV off.", "The pairs that O bridges at over 140° are Mo–O–Np at 4.14 Å (152°) and 4.15 Å (153°).", "This is the lowest state found from 19 collinear starts. The list's distances and energies, per Np or Mo atom, are from rougher runs with fewer k-points, on the structure relaxed from parallel spins. With the two compared states relaxed and with the full k-points, the best other state of short period (spins opposed in all of the Mo–Np pairs at 4.14 Å, none at 4.15 Å and none of Np–Np at 5.83 Å) lies 9.2 meV per Np or Mo atom higher. An order that turns over less often, as with two layers up and two down, or unevenly, as with one spin in four, lies closer to parallel spins, at +5.7 meV per Np or Mo atom with the full k-points, but isn't counted as the best other state. At least one more order whose period is longer than the shortest in its direction lies closer too, and isn't counted either. The list leaves out further states, from +10.9 up."]}}